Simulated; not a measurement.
{"material": "VNi3", "structure_type": "space group I4/mmm", "space_group": "I4/mmm (139)", "method": "Plane-wave PAW DFT, on a perfect, fully ordered crystal. r²SCAN, PBEsol and RPBE each relaxed it at 0 K within its space group, and searched its primitive cell for a lower electronic or magnetic state. Each keeps its own lattice. The main method is r²SCAN, whose lattice and moments any further method takes, with no such search. Spin–orbit coupling is left out unless it's named. The linearised Boltzmann equation was solved with harmonic phonons and their couplings from density-functional perturbation theory. It leaves out thermal expansion, anharmonicity, defects, and scattering by other electrons or by spins. A mean resistivity is that of the mean conductivity. A mean free path is the Fermi surface's ρλ over the resistivity, unless it's weighted by the current.", "lab_check": "This method missed its lab check. At room temperature the main method differed from the measured phonon-limited resistivities of 10 compounds by a factor of 1.6 on average (7 too low). Studies of one compound can differ by 70%. It differed from 16 less certain values, most of which include defects' resistance, by a factor of 1.9 on average (15 too low).", "conventional_cell_by_method": {"r²SCAN": {"a_A": 3.489, "c_A": 7.1316}, "PBEsol": {"a_A": 3.4799, "c_A": 7.1106}, "RPBE": {"a_A": 3.5596, "c_A": 7.2737}}, "primitive_cell_in_r²SCAN": {"vectors_A": [[-1.7445, 1.7445, 3.5658], [1.7445, -1.7445, 3.5658], [1.7445, 1.7445, -3.5658]], "fractional_sites": [["V", 0.0, 0.0, 0.0], ["Ni", 0.5, 0.5, 0.0], ["Ni", 0.75, 0.25, 0.5], ["Ni", 0.25, 0.75, 0.5]]}, "by_method": {"r²SCAN": {"resistivity_uohm_cm": {"295 K": {"along a": 13.7, "along c": 12.7, "mean": 13.3}, "373 K": {"along a": 18.1, "along c": 16.8, "mean": 17.6}, "673 K": {"along a": 35.1, "along c": 33.3, "mean": 34.5}}, "at_295_K": {"mean_free_path_nm": {"along a": 9.04, "along c": 8.97}, "current_weighted_mean_free_path_nm": {"along a": 9.97, "along c": 9.92}}, "on_the_0_K_Fermi_surface": {"electron_phonon_coupling": 0.189, "transport_coupling": {"along a": 0.205, "along c": 0.188}, "log_mean_phonon_meV": 24.9, "squared_plasma_energy_eV2": {"along a": 15.0, "along c": 15.5}}}, "PBEsol": {"resistivity_uohm_cm": {"295 K": {"along a": 13.9, "along c": 13.3, "mean": 13.7}, "373 K": {"along a": 18.3, "along c": 17.6, "mean": 18.1}, "673 K": {"along a": 35.4, "along c": 34.7, "mean": 35.2}}, "at_295_K": {"mean_free_path_nm": {"along a": 8.48, "along c": 8.49}, "current_weighted_mean_free_path_nm": {"along a": 9.41, "along c": 9.47}}, "on_the_0_K_Fermi_surface": {"electron_phonon_coupling": 0.191, "transport_coupling": {"along a": 0.206, "along c": 0.19}, "log_mean_phonon_meV": 25.2, "squared_plasma_energy_eV2": {"along a": 14.9, "along c": 14.9}}}, "RPBE": {"resistivity_uohm_cm": {"295 K": {"along a": 15.8, "along c": 15.5, "mean": 15.7}, "373 K": {"along a": 20.7, "along c": 20.3, "mean": 20.6}, "673 K": {"along a": 39.8, "along c": 40.2, "mean": 39.9}}, "at_295_K": {"mean_free_path_nm": {"along a": 7.79, "along c": 7.76}, "current_weighted_mean_free_path_nm": {"along a": 8.62, "along c": 8.65}}, "on_the_0_K_Fermi_surface": {"electron_phonon_coupling": 0.193, "transport_coupling": {"along a": 0.21, "along c": 0.193}, "log_mean_phonon_meV": 23.1, "squared_plasma_energy_eV2": {"along a": 13.5, "along c": 13.2}}}}, "mean_resistivity_at_295_K": {"range_across_methods_as_percent_of_their_mean": 17.0, "over_copper's_in_the_same_functional": {"r²SCAN": 8.05, "PBEsol": 8.45, "RPBE": 8.43}}, "convergence_in_r²SCAN_at_295_K": {"meshes": {"electrons": [25, 25, 25], "phonons": [5, 5, 5], "scattering": [20, 20, 20]}, "compared_with": "only a scattering mesh of half the divisions", "largest_change_of_the_resistivity_along_an_axis_percent": 0.3}, "run_times": ["r²SCAN relaxation of the crystal, with a search for lower electronic states, in the DFT code (4 atoms): 460 s on 32 vCPUs (Intel Xeon).", "PBEsol relaxation of the crystal, with a search for lower electronic states, in the DFT code (4 atoms): 223 s on 32 vCPUs (Intel Xeon).", "RPBE relaxation of the crystal, with a search for lower electronic states, in the DFT code (4 atoms): 363 s on 32 vCPUs (Intel Xeon).", "r²SCAN phonons and phonon-limited resistivity, in the DFT code, 2 runs (4 atoms): 145 to 167 s each on one H100.", "PBEsol phonons and phonon-limited resistivity, in the DFT code, 2 runs (4 atoms): 75 to 95 s each on one H100.", "RPBE phonons and phonon-limited resistivity, in the DFT code, 2 runs (4 atoms): 89 to 164 s each on one H100."]}